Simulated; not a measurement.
{"formula": "Sr3TaP3O", "space_group": "Pnma", "property": "refractive index and optical absorption", "method": {"name": "r²SCAN+rVV10 by independent particles, moved to HSE06's gap, without excitons, local fields, phonons or spin–orbit coupling", "program": "dft", "known_error": "In our tests on 54 crystals with direct gaps over 1.2 eV, it missed the refractive index measured below the gap by 3% on average, while Abbe numbers were about a quarter too high, and absorption near the edge was often only half the measured."}, "notes": ["The onsets share the error of HSE06's gap. In our tests on 150 semiconductors to which it gave 1 to 4 eV, HSE06 missed the measured gap by 0.3 eV on average, and was up to about 1 eV too narrow in ionic ones.", "Coordinates of k are in the reciprocal axes of the conventional cell.", "The remaining notes are on the crystal's structure and ground state.", "The gap in r²SCAN+rVV10 is typically 20 to 30% too narrow, by our tests."], "caution": "Some of these results are doubtful; see the notes after them.", "values": {"refractive_index_at_long_wavelengths": 2.6, "electronic_permittivity": 6.79, "refractive_index_at_589_nm": 3.12, "refractive_index_at_589_nm_by_polarisation": {"along a": 2.67, "along b": 3.31, "along c": 3.34}, "birefringence_at_long_wavelengths": 0.365, "birefringence_at_589_nm": 0.672, "abbe_number": null, "onset_of_direct_absorption_at_1_per_μm_eV": 2.16, "onset_above_band_gap_eV": 0.17, "onset_of_direct_absorption_at_10_per_μm_eV": 2.45, "direct_absorption_at_589_nm_per_μm": 0.31, "efficiency_of_an_ideal_solar_cell_0.5_μm_thick_by_direct_absorption_percent": 18.0}, "structure": {"cell": {"a": 6.275, "b": 10.483, "c": 12.683}, "sites": [["Sr", "4c", 0.2332, 0.25, 0.1312], ["Sr", "8d", 0.2499, 0.542, 0.3707], ["Ta", "4c", 0.163, 0.25, 0.5497], ["P", "4c", 0.2384, 0.25, 0.3673], ["P", "8d", 0.2393, 0.55, 0.1231], ["O", "4c", 0.3641, 0.25, 0.9455]], "relaxed_in": "r²SCAN+rVV10", "starting_structure": "a guess, made by putting other elements into another crystal's structure, and relaxing or resizing it with learned potentials"}, "ground_state": {"method": "r²SCAN+rVV10", "program": "dft", "energy_above_hull_meV_per_atom": 0, "magnetic_order": "none"}, "notes_on_the_results": {"notes": ["Every transition is moved up by 0.38 eV, which makes the least direct gap 2.01 eV, as in HSE06. The band gap in HSE06 is 1.99 eV, and without phonons nothing is absorbed between the two.", "The transition across r²SCAN+rVV10's least direct gap, at a point near k = (0, 0.3, 0), is weak: its Kane energy 2|p|²/m is 0.05 eV, as a mean over polarisations (0.00 along a, 0.14 along b and 0.00 along c). The first transition at that point whose mean Kane energy is 1 eV or more lies 0.40 eV higher.", "Some polarisation reaches 1 per μm at 2.13 eV, and at 2.33 eV all of them do, a spread of 0.20 eV. By axis, it is first reached at 2.18 eV along a, 2.33 eV along b and 2.13 eV along c.", "Up to 9 eV, the mean ε₂, smoothed, has peaks of 7.3 at 3.5 eV, 7.4 at 4.8 eV and 5.6 at 6.1 eV.", "Light of 589 nm lies above the direct gap, so the index there is the real part of a complex one, which we haven't tested and which can change fast with the wavelength. The mean index rises by 0.5853 from 656 to 486 nm, for an Abbe number of 3.6, which doesn't count, since the crystal absorbs at or near those wavelengths.", "Sunlight (AM1.5G) offers 14.9 mA/cm² above the band gap of 1.99 eV, of which a film 500 nm thick on a mirror, with no reflection at its front, absorbs 11.6. With only the radiative loss of a perfect absorber with that gap, a film's efficiency would be 18.0%."]}, "run_times": {"this_property": ["HSE06 single point with band energies (32 atoms, 8 k-points, bands at 7 k-points): 57 s on 32 vCPUs (AMD EPYC).", "r²SCAN+rVV10 single point with independent-particle optics, 2 runs (32 atoms, 24 k-points): 50 s (1 k-point for the optics, 136 empty bands) and 14 min (230 empty bands) on 16 vCPUs (AMD EPYC).", "Together these used 4.4 vCPU-hours."]}}